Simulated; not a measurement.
{"formula": "BaVO3", "space_group": "Pm-3m", "property": "relaxed structure and formation energy", "method": {"name": "r²SCAN+U (U = 1 eV on V)", "program": "dft", "known_error": "On oxides and halides with a U in our tests, it missed measured formation enthalpies by 0.03 eV per atom and volumes by 1% on average. Its competing phases and elements may have used any of our builds. Put on one zero, their energies agreed within 0.13 meV per atom in nine of ten, but about one magnetic run in fifty ended in another state."}, "notes": ["The hull is built from a list of measured and predicted phases of these elements, in the same method. Most of those were relaxed by a learned potential and then loosely by DFT, which in a few left the potential's cell as it was.", "The energies of the metals with a U, and of O₂, F₂ and Cl₂, each have a shift that is fitted to measured formation enthalpies.", "The states at the Fermi level are averaged over about 0.1 eV.", "The formation energy is relative to bcc Ba, V's fitted energy and O₂'s fitted energy.", "A real form can lie above another if it is made at high pressure or temperature. DFT can also misrank two forms, as r²SCAN puts rutile above anatase, and hcp Co above bcc.", "r²SCAN+U can choose the wrong magnetic order, or give one to a crystal that really has none.", "A U can give moments to a compound with one d electron that really has none, as it does the metal SrVO₃, and VO₂, whose ions really pair."], "caution": "Some of these results are doubtful; see the notes after them.", "values": {"formation_energy_eV_per_atom": -2.86, "energy_above_hull_meV_per_atom": 95, "band_gap_eV": 0.0, "states_at_fermi_level_per_eV_per_atom": 0.3, "unenhanced_sommerfeld_coefficient_mJ_per_K2_per_mol_of_atoms": 0.7, "density_g_per_cm3": 6.42, "volume_Å3_per_atom": 12.22, "magnetic_order": "ferromagnetic", "kind_of_order_is_decided_in_this_method": true, "net_moment_μB_per_formula_unit": 1.0, "dimensions_of_bonding": 3, "is_polar": false, "nearest_neighbours_Å": {"V–O": 1.97, "Ba–O": 2.79}, "neighbours": {"Ba": "12 O at 2.79 Å [BaO₁₂ cuboctahedron]", "V": "6 O at 1.97 Å [VO₆ octahedron]", "O": "2 V at 1.97 Å (180° apart) and 4 Ba at 2.79 Å"}, "shortest_distances_of_other_pairs_Å": {"Ba–V": 3.41, "Ba–Ba": 3.94, "V–V": 3.94}, "lowest_mixture_of_other_formulas": [{"formula": "Ba3V2O8", "space_group": "R-3m", "share_of_atoms": 0.843, "formation_energy_eV_per_atom": -3.077, "structure_is_from": "the Materials Project"}, {"formula": "BaV10O15", "space_group": "Cmce", "share_of_atoms": 0.141, "formation_energy_eV_per_atom": -2.559, "structure_is_from": "the Materials Project"}, {"formula": "V", "share_of_atoms": 0.016}], "energy_above_that_mixture_meV_per_atom": 95}, "structure": {"cell": {"a": 3.939}, "sites": [["Ba", "1a", 0, 0, 0], ["V", "1b", 0.5, 0.5, 0.5], ["O", "3c", 0, 0.5, 0.5]], "relaxed_in": "r²SCAN+U (U = 1 eV on V)", "before_relaxation": {"source": "a calculated one from the Materials Project", "space_group": "Pm-3m", "cell": {"a": 3.982}, "sites": [["Ba", "1a", 0, 0, 0], ["V", "1b", 0.5, 0.5, 0.5], ["O", "3c", 0, 0.5, 0.5]]}}, "measured": ["Measurements find no magnetic order, above 20 K, by magnetic susceptibility (quoted by Bannikov, arXiv:1411.5128, 2014)."], "notes_on_the_results": {"notes": ["A learned potential took the relaxation's first steps, and DFT finished it. Its relaxation looked for no distortion of lower symmetry, except any that an order of spins or orbitals brings. A separate calculation of its harmonic phonons, in the same method, gave an imaginary mode. That may mean that the crystal would distort at 0 K, but in a metal or a magnet it can also be only an error of that calculation. These values are for the structure as given.", "Through its 12 O, Ba shares faces with 6 Ba and 8 V, and corners with 12 Ba. Through its 6 O, V shares faces with 8 Ba, and corners with 6 V (V–O–V 180°).", "Another structure of this formula, one from the Materials Project in space group C2, lies 29 meV per atom below the crystal. That structure has a formation energy of −2.889 eV per atom and 13.0 Å³ per atom, and is listed with 25 atoms in its primitive cell. On its own mesh of k-points, that structure's gap is zero in r²SCAN+U (a full calculation may find another magnetic order, and a gap that differs by about 1 eV).", "The relaxed crystal is itself among the listed phases, one from the Materials Project, and the Materials Project or the COD lists a sample in its space group.", "The lowest calculated mixture of competing phases rests on the fitted energy of V, with which that metal's compounds are usually off by 0.1 eV for each of its atoms, and seldom by over 0.3. Alloys and other metal-rich compounds of V are left out in r²SCAN+U, and one of them might lower the mixture.", "The V ions lie on a symmetry axis and, by a rough count from the net moment, may have their d level partly filled, and no run started from a Jahn–Teller distortion that alternates from ion to ion. So r²SCAN+U could have missed a gap that needs such a distortion, or an order of the orbitals or charges.", "Occupations of the d shells' natural orbitals, out of 1 for each spin, with U = 1 eV on V: V, majority 0.55 × 3, 0.31 × 2 and minority 0.28 × 2, 0.15 × 3.", "The electrons with a U may settle in several states, and this is the lowest that a search found in this cell.", "The crystal comes out as a metal with its U, which suits insulators: a U favours moments, and an order of charges or orbitals that would open a gap can be missed."]}, "run_times": {"relaxation_and_ground_state": ["r²SCAN+U single point, 16 runs: from 5 s (5 atoms, 128 k-points, spin-polarised) to 15 s (10 atoms, 726 k-points, spin-polarised) on 4 vCPUs (AMD EPYC), summing to 2.2 min.", "r²SCAN+U single point, 2 runs (20 atoms, spin-polarised): 12 s (256 k-points, light settings) and 23 s (512 k-points) on 16 vCPUs (AMD EPYC).", "r²SCAN+U search for the lowest filling of the orbitals, 3 runs (spin-polarised, light settings): from 3 s (5 atoms, 54 k-points) to 31 s (10 atoms, 18 k-points) on 4 vCPUs, summing to 52 s.", "r²SCAN+U relaxation (5 atoms, 686 k-points, spin-polarised, 5 steps): 11 s on 4 vCPUs (AMD EPYC).", "r²SCAN+U relaxation, 3 runs (spin-polarised): from 11 s (10 atoms, 294 k-points, 5 steps) to 43 s (20 atoms, 512 k-points, 7 steps) on 16 vCPUs (AMD EPYC), summing to 70 s.", "r²SCAN+U single point, 2 runs (spin-polarised, light settings): 5 s (5 atoms, 500 k-points) and 6 s (10 atoms, 6×6×6 k-mesh) on 4 vCPUs (AMD EPYC).", "r²SCAN+U relaxation (20 atoms, 196 k-points, spin-polarised, 7 steps): 68 s on 16 vCPUs (AMD EPYC).", "r²SCAN+U single point, 4 runs (10 atoms, 64 k-points, spin-polarised): 9 to 15 s each on 4 vCPUs, summing to 44 s.", "r²SCAN+U relaxation (10 atoms, 294 k-points, spin-polarised, 10 steps): 49 s on 4 vCPUs (Intel Xeon 6975P-C).", "r²SCAN+U single point with band energies, 2 runs (5 atoms, 2,048 k-points, spin-polarised): 10 s (bands at 4 k-points) and 15 s (bands at 140 k-points) on 4 vCPUs (AMD EPYC).", "Together these used 68 vCPU-minutes."]}}